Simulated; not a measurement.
{"formula": "PtRhTe2", "space_group": "R3m", "property": "Bader charges", "method": {"name": "r²SCAN+rVV10, with Bader's analysis of the density", "program": "our DFT code", "known_error": "In our tests on over 100 crystals, our DFT code's and VASP's mean charges of an element differed by 0.01 e in the median, and by about 0.3 e at most, in perchlorates, where our DFT code's match a calculation with all the electrons."}, "notes": ["Sites are numbered by element in the order of the structure's list, and are given only where an element's atoms differ by 0.05 e or more.", "A Bader charge is not an oxidation state: in a salt it's usually smaller, and in an alloy it also counts how the atoms share the space.", "Our own script averages the atoms' charges, and gives any maximum of the density on a bond between two like atoms of a non-metal or metalloid to those atoms.", "Electrons between the atoms, as in an electride, count as an atom's unless the density has a maximum there.", "The values leave out spin–orbit coupling."], "structure": {"cell": {"a": 3.946, "c": 20.002}, "sites": [["Pt", "3a", 0, 0, 0], ["Rh", "3a", 0, 0, 0.2596], ["Te", "3a", 0, 0, 0.5345], ["Te", "3a", 0, 0, 0.7272]], "relaxed_in": "r²SCAN+rVV10", "starting_structure": "a calculated one from the Alexandria database"}, "values": {"mean_charges_e": {"Pt": -0.51, "Rh": -0.16, "Te": 0.33}, "charges_of_unlike_sites_e": {"Te1": 0.23, "Te2": 0.44}, "mean_basin_volumes_Å3": {"Pt": 20.2, "Rh": 17.3, "Te": 26.2}}, "ground_state": {"method": "r²SCAN+rVV10", "program": "our DFT code", "energy_above_hull_meV_per_atom": 118, "magnetic_order": "none"}, "repeats": [{"of": "Bader's analysis", "report": ["The program critic2 divided VASP's r²SCAN+rVV10 density of our DFT code's structure among the atoms by Bader's method.", "Bader charges, in e, as each element's mean: Pt −0.51, Rh −0.18 and Te +0.34.", "Where an element's atoms differ, their charges by site are: Te1 +0.25 and Te2 +0.44."]}], "run_times": {"this_property": ["Our DFT code, r²SCAN+rVV10 single point with Bader charges (4 atoms, 2,704 k-points): 51 s on 4 vCPUs (Intel Xeon)."]}}